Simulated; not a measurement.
{"formula": "C2H13NO12Se2U", "space_group": "P-1", "property": "Bader charges", "method": {"name": "r²SCAN+rVV10, with Bader's analysis of the density", "program": "our DFT code", "known_error": "In our tests on over 100 crystals, our DFT code's and VASP's mean charges of an element differed by 0.01 e in the median, and by about 0.3 e at most, in perchlorates, where our DFT code's match a calculation with all the electrons."}, "notes": ["Sites are numbered by element in the order of the structure's list, and are given only where an element's atoms differ by 0.05 e or more.", "A Bader charge is not an oxidation state: in a salt it's usually smaller, and in an alloy it also counts how the atoms share the space.", "Our own script averages the atoms' charges, and gives any maximum of the density on a bond between two like atoms of a non-metal or metalloid to those atoms.", "The values leave out spin–orbit coupling.", "The remaining notes are on the crystal's structure and ground state.", "Where empty 5f levels set the gap, that in r²SCAN+rVV10 can be far narrower than a hybrid functional's, and we haven't tested it against measurement.", "With spin–orbit coupling a gap in r²SCAN+rVV10 is usually too narrow, so it needn't be nearer the real one than the gap without."], "caution": "The crystal's structure or ground state is in some doubt; see the notes after the results.", "values": {"mean_charges_e": {"N": -1.14, "H": 0.39, "U": 3.11, "C": 0.15, "O": -1.11, "Se": 2.99}, "charges_of_unlike_sites_e": {"H1": 0.68, "H2": 0.5, "H3": 0.08, "H4": 0.5, "H5": 0.68, "H6": 0.07, "H7": 0.69, "H8": 0.5, "H9": 0.02, "H10": 0.02, "H11": 0.04, "H12": 0.63, "H13": 0.65, "C1": 0.31, "C2": -0.01, "O1": -0.9, "O2": -1.14, "O3": -0.91, "O4": -1.1, "O5": -1.14, "O6": -1.12, "O7": -1.13, "O8": -1.25, "O9": -1.13, "O10": -1.24, "O11": -1.11, "O12": -1.12}, "mean_basin_volumes_Å3": {"N": 12.8, "H": 3.7, "U": 14.5, "C": 9.2, "O": 16.6, "Se": 8.1}}, "structure": {"cell": {"a": 7.077, "b": 7.424, "c": 12.287, "alpha": 82.22, "beta": 87.3, "gamma": 80.38}, "sites": [["N", "2i", 0.2088, 0.3755, 0.3887], ["H", "2i", 0.0978, 0.3327, 0.9438], ["H", "2i", 0.0857, 0.3187, 0.4033], ["H", "2i", 0.1564, 0.4556, 0.2221], ["H", "2i", 0.1786, 0.5041, 0.4145], ["H", "2i", 0.1932, 0.5142, 0.9633], ["H", "2i", 0.3125, 0.2439, 0.2534], ["H", "2i", 0.3348, 0.3111, 0.9581], ["H", "2i", 0.3136, 0.2997, 0.4396], ["H", "2i", 0.4094, 0.6278, 0.2679], ["H", "2i", 0.4984, 0.4806, 0.1688], ["H", "2i", 0.4337, 0.5814, 0.6937], ["H", "2i", 0.5116, 0.0397, 0.7914], ["H", "2i", 0.4583, 0.0889, 0.6664], ["U", "2i", 0.0686, 1.0259, 0.7462], ["C", "2i", 0.2763, 0.385, 0.2717], ["C", "2i", 0.4473, 0.484, 0.2536], ["O", "2i", 0.0406, 0.2698, 0.7212], ["O", "2i", 0.1913, -0.0259, 0.3614], ["O", "2i", 0.0942, 0.7822, 0.7736], ["O", "2i", 0.1495, 0.6775, 0.5133], ["O", "2i", 0.141, 0.6762, 0.0272], ["O", "2i", 0.2369, 0.9321, 0.1399], ["O", "2i", 0.1698, 0.0215, 0.9268], ["O", "2i", 0.213, 0.3938, 0.9288], ["O", "2i", 0.1977, 1.0047, 0.5707], ["O", "2i", 0.4179, 0.0298, 0.7382], ["O", "2i", 0.4905, 0.7978, 0.4693], ["O", "2i", 0.4842, 0.7868, -0.0146], ["Se", "2i", 0.2589, 0.8539, 0.482], ["Se", "2i", 0.2607, 0.8508, 0.0208]], "relaxed_in": "r²SCAN+rVV10", "starting_structure": "a measured one from the Crystallography Open Database"}, "ground_state": {"method": "r²SCAN+rVV10", "program": "our DFT code", "energy_above_hull_meV_per_atom": 280, "magnetic_order": "none"}, "notes_on_the_results": {"notes": ["The remaining notes are on the crystal's structure and ground state.", "The crystal's relaxation moved far from the starting structure.", "Its volume ends 7% smaller and its cell's a ends 6% shorter than in the measured structure from which it began. The calculation leaves out thermal and zero-point expansion.", "The ground state's band edges weren't searched for again with spin–orbit coupling, so its gap with that may be too wide."]}, "run_times": {"this_property": ["Our DFT code, r²SCAN+rVV10 single point with Bader charges (62 atoms, 80 k-points): 84 s on 16 vCPUs (AMD EPYC)."]}}